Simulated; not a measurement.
{"formula": "Ti8SnBi2", "space_group": "C2/m", "property": "magnetic ground state among collinear orders", "method": {"name": "r²SCAN", "program": "dft", "known_error": "On metals with no moment on V to Ni or in an f shell in our tests, it told rightly whether a magnet has a net moment or is an antiferromagnet in 4 of 7, gave moments to 7 of 18 that have no magnetic order, and made weak magnets' moments several times too large. Its competing phases and elements may have used any of our builds. Put on one zero, their energies agreed within 0.13 meV per atom in nine of ten, but about one magnetic run in fifty ended in another state."}, "notes": ["The moments are spins alone, and a site's is that within a sphere whose radius is about 0.4 of its atom's shortest bond.", "A label such as Ti1 counts that element's sites, in the structure's order.", "The values with spin–orbit coupling rest on a further run, with no atom moved and the spins started along c. All the others leave it out.", "r²SCAN can give a metal moments that are too large, or that the real one lacks, and can choose the wrong order."], "caution": "Some of these results are doubtful; see the notes after them.", "values": {"magnetic_order": "antiferromagnetic", "kind_of_order_is_decided_in_this_method": true, "net_moment_μB_per_formula_unit": 0.0, "site_moments_μB": {"Ti1": [0.9, -0.9], "Ti2": [0.93, -0.93], "Ti3": [1.09, -1.09], "Ti4": [0.43, -0.43]}, "with_spin_orbit": {"sizes_of_spin_moments_μB": {"Ti": {"from": 0.42, "to": 1.09}}}, "without_it_on_the_same_k_points": {"sizes_of_spin_moments_μB": {"Ti": {"from": 0.42, "to": 1.09}}}, "list_of_orders": [{"order": "the ground state's order (spins opposed in all of the Ti3–Ti4 pairs at 2.74 Å, none at 2.78 Å, none of the Ti1–Ti4 pairs at 2.81 Å, none of the Ti1–Ti2 pairs at 2.85 Å, all of the Ti2–Ti3 pairs at 2.86 Å and all of the Ti3–Ti3 pairs at 3.67 Å)", "energy_meV_per_magnetic_atom": -63}, {"order": "spins opposed in all of the Ti3–Ti4 pairs at 2.74 Å, none at 2.78 Å, none of the Ti1–Ti4 pairs at 2.81 Å, none of the Ti1–Ti2 pairs at 2.85 Å, none of the Ti2–Ti3 pairs at 2.86 Å and all of the Ti3–Ti3 pairs at 3.67 Å (0.2 to 0.8 μB on Ti)", "energy_meV_per_magnetic_atom": -7.0}, {"order": "spins opposed in none of the Ti1–Ti2 pairs at 2.85 Å, all of the Ti2–Ti3 pairs at 2.86 Å and all of the Ti3–Ti3 pairs at 3.67 Å (0.2 to 0.8 μB on only 3/4 of the Ti)", "energy_meV_per_magnetic_atom": -4.0}, {"order": "parallel spins (0.2 to 0.6 μB on Ti)", "energy_meV_per_magnetic_atom": 0}]}, "structure": {"cell": {"a": 14.146, "b": 4.665, "c": 7.182, "beta": 118.45}, "sites": [["Ti", "4i", 0.0858, 0, 0.445], ["Ti", "4i", 0.1761, 0, 0.8944], ["Ti", "4i", 0.3555, 0, 0.8127], ["Ti", "4i", 0.4685, 0, 0.252], ["Sn", "2a", 0, 0, 0], ["Bi", "4i", 0.2938, 0, 0.3538]], "relaxed_in": "r²SCAN", "starting_structure": "a calculated one from the Alexandria database"}, "ground_state": {"method": "r²SCAN", "program": "dft", "energy_above_hull_meV_per_atom": 47}, "notes_on_the_results": {"notes": ["By their coarse meshes of k-points, the list's energies can be several meV off.", "Spins are parallel out to 2.85 Å, and opposed in all of the Ti2–Ti3 pairs at 2.86 Å and in all of the Ti1–Ti1 pairs at 2.89 Å. That leaves out the Ti atoms with smaller moments.", "This is the lowest state found from 53 collinear starts. The list's distances and energies, per magnetic atom, are from rougher runs with fewer k-points, on one structure close to the final one. With the two compared states relaxed and with the full k-points, this state lies 55 meV per magnetic atom below parallel spins. The list leaves out further states, from −2.1 up. The atoms that count as magnetic here are 3/4 of the Ti."]}}